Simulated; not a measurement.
{"formula": "TmP5", "space_group": "P2_1/m", "property": "elastic stiffness", "method": {"name": "r²SCAN, from the stresses under strains of about 1% with the atoms relaxed, at 0 K", "program": "our DFT code", "known_error": "In our tests of r²SCAN on semiconductors and insulators without moments, the bulk modulus was typically 6% from the measured one (167 crystals), and the shear modulus 4%, mostly too high (57)."}, "notes": ["The constants are the independent ones, in Voigt's notation, with x along a and y in the plane of a and b.", "The first three moduli are a polycrystal's, as Hill's means of Reuss's and Voigt's bounds, and they give the sound speeds and the Debye temperature. The hydrostatic bulk modulus is a single crystal's, in the limit of zero pressure. The minimum conductivity is Cahill's estimate of what vibrations alone would carry in the same solid fully disordered, at high temperature, and isn't the crystal's.", "An elastically stable crystal can still have unstable vibrations.", "With 4f held in the core, any softening from those electrons' order or their response to a strain is left out. In our tests on 19 such crystals of trivalent lanthanides, eight of them elements, the bulk modulus was typically 4% from the measured one.", "The remaining notes are on the crystal's structure and ground state.", "Tm is calculated as trivalent, with its 4f electrons held in the core, so their moment and levels are left out. Its PAW file is pslibrary's, regenerated with an added f projector that was set by agreement with VASP.", "Tm's empty 4f level may really lie below the conduction band, and narrow the gap."], "caution": "The crystal's structure or ground state is in some doubt; see the notes after the results.", "structure": {"cell": {"a": 4.926, "b": 9.335, "c": 5.314, "beta": 102.45}, "sites": [["Tm", "2e", 0.0014, 0.25, 0.3474], ["P", "2e", 0.275, 0.25, 0.8916], ["P", "4f", 0.285, 0.5286, 0.4041], ["P", "4f", 0.3841, 0.5929, 0.0437]], "relaxed_in": "r²SCAN", "starting_structure": "a calculated one from the Materials Project"}, "values": {"bulk_modulus_GPa": 73.0, "shear_modulus_GPa": 49.8, "young_modulus_GPa": 122, "poisson_ratio": 0.22, "elastically_stable": true, "elastic_constants_GPa": {"C11": 125, "C12": 37.2, "C13": 32.9, "C22": 184, "C23": 35.7, "C33": 155, "C44": 42.3, "C55": 47.8, "C66": 46.3, "C15": -14.5, "C25": 1.9, "C35": -14.2, "C46": -5.5}, "density_g_per_cm3": 4.51, "hydrostatic_bulk_modulus_GPa": 70.9, "bulk_modulus_bounds_GPa": [70.9, 75.1], "shear_modulus_bounds_GPa": [48.4, 51.2], "universal_anisotropy_index": 0.35, "bulk_over_shear_modulus": 1.47, "young_moduli_along_x_y_z_GPa": [110, 167, 140], "linear_compressibilities_along_x_y_z_per_TPa": [6.16, 3.25, 4.67], "longitudinal_sound_speed_km_per_s": 5.56, "transverse_sound_speed_km_per_s": 3.32, "mean_sound_speed_km_per_s": 3.68, "debye_temperature_K": 404, "minimum_lattice_thermal_conductivity_W_per_m_K": 0.93}, "ground_state": {"method": "r²SCAN", "program": "our DFT code", "energy_above_hull_meV_per_atom": 0, "magnetic_order_without_4f_moments": "none"}, "notes_on_the_results": {"notes": ["The remaining notes are on the crystal's structure and ground state.", "In r²SCAN, a gap as narrow as this crystal's is often half the real one, or less."]}, "run_times": {"this_property": ["Our DFT code, r²SCAN relaxation in a fixed cell for the elastic constants, 8 runs (12 atoms, 1,456 k-points): from 1.7 min (5 steps) to 3.9 min (6 steps) on 16 vCPUs (AMD EPYC), summing to 23 min."]}}